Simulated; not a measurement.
{"formula": "Fe2F5·2H2O", "space_group": "C2/c", "property": "refractive index and optical absorption", "method": {"name": "r²SCAN+U by independent particles, moved to HSE06's gap, without excitons, local fields, phonons or spin–orbit coupling", "program": "dft", "known_error": "We have no test on magnets, and in our tests on 54 other crystals with direct gaps over 1.2 eV, it missed the refractive index measured below the gap by 3% on average."}, "notes": ["In a magnet one shift for all transitions is crude, and those within an ion's own shell, which colour many such crystals, are missing.", "The onsets share the error of HSE06's gap. In our tests on 44 magnetic insulators of 3d metals, HSE06 missed the measured gap, mostly an edge of absorption, by 0.7 eV on average, and was usually too wide.", "Coordinates of k are in the reciprocal axes of the conventional cell.", "The remaining notes are on the crystal's structure and ground state.", "In our tests on five chlorides and bromides, the gap in r²SCAN with a U was up to 1.5 eV too narrow. We have tested no fluoride, whose gap may be several eV too narrow.", "r²SCAN+U can choose the wrong magnetic order, or give one to a crystal that really has none.", "With a U, an order of the d orbitals can distort a crystal far more than it really does."], "caution": "The crystal's structure or ground state is in some doubt; see the notes after the results.", "structure": {"cell": {"a": 13.242, "b": 6.562, "c": 7.48, "beta": 123.98}, "sites": [["Fe", "4a", 0, 0, 0], ["Fe", "4c", 0.25, 0.25, 0], ["O", "8f", 0.1875, 0.4478, 0.438], ["H", "8f", 0.1608, 0.3716, 0.3077], ["H", "8f", 0.1654, 0.3664, 0.5198], ["F", "4e", 0, 0.0842, 0.25], ["F", "8f", 0.124, 0.2021, 0.669], ["F", "8f", 0.1256, 0.1996, 0.0774]], "relaxed_in": "r²SCAN+U (U = 2.5 eV on Fe)", "starting_structure": "a measured one from the Crystallography Open Database"}, "values": {"refractive_index_at_long_wavelengths": 1.57, "electronic_permittivity": 2.45, "refractive_index_at_589_nm": 1.54, "refractive_index_at_589_nm_by_polarisation": {"at 56° from c": 1.5, "along b": 1.53, "at 22° from a": 1.58}, "birefringence_at_long_wavelengths": 0.05, "birefringence_at_589_nm": 0.074, "abbe_number": null, "onset_of_direct_absorption_at_1_per_μm_eV": 1.45, "onset_above_band_gap_eV": 0.02, "onset_of_direct_absorption_at_10_per_μm_eV": 1.53, "direct_absorption_at_589_nm_per_μm": 0, "efficiency_of_an_ideal_solar_cell_0.5_μm_thick_by_direct_absorption_percent": 9.7}, "ground_state": {"method": "r²SCAN+U", "program": "dft", "energy_above_hull_meV_per_atom": 1, "magnetic_order": "antiferromagnetic", "kind_of_order_is_decided_in_this_method": false}, "notes_on_the_results": {"notes": ["Every transition is moved up by 0.58 eV, which makes the least direct gap 1.45 eV, as in HSE06. That is also its band gap, to within 0.02 eV.", "The transition across r²SCAN+U's least direct gap, at the zone-boundary point k = (0.5, 0.5, −0.5), is forbidden or nearly so: its Kane energy 2|p|²/m is under 0.01 eV. No transition at that point up to 3.0 eV higher has a mean Kane energy of 1 eV. But absorption is strong just above that gap, so the transition across the least direct gap doesn't describe the edge.", "Some polarisation reaches 1 per μm at 1.45 eV, and each has done so by 3.11 eV. But they don't all reach it at once until 4.12 eV.", "Up to 8 eV, the mean ε₂, smoothed, has 6 peaks, of which the lowest in energy and the most prominent are 0.87 at 1.5 eV, 0.67 at 4.8 eV, 1.6 at 6.1 eV and 1.1 at 7.2 eV.", "The mean index rises by 0.1017 from 656 to 486 nm, for an Abbe number of 5.3, which doesn't count, since the crystal absorbs at or near those wavelengths.", "Sunlight (AM1.5G) offers 31.5 mA/cm² above the band gap of 1.43 eV, of which a film 500 nm thick on a mirror, with no reflection at its front, absorbs 9.6. With only the radiative loss of a perfect absorber with that gap, a film's efficiency would be 9.7%.", "The remaining notes are on the crystal's structure and ground state.", "The crystal's structure is within 0.1 Å of space group Imma.", "The crystal's relaxation began in space group Imma with 26 atoms in the primitive cell, and didn't keep that symmetry.", "The magnetic order is undecided, since the lowest states are too close to rank with confidence."]}, "run_times": {"this_property": ["HSE06 single point with band energies (26 atoms, 30 k-points, bands at 5 k-points, spin-polarised): 85 s on 16 vCPUs (AMD EPYC).", "r²SCAN+U single point with independent-particle optics, 2 runs (26 atoms, 144 k-points, spin-polarised): 2.0 min (1 k-point for the optics, 52 empty bands) and 22 min (85 empty bands) on 16 vCPUs (AMD EPYC).", "Together these used 6.8 vCPU-hours."]}}